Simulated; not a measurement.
{"material": "PtS₂ on HfSeS", "family": "stacked monolayers of transition-metal dichalcogenides", "design": {"first": "HfSeS", "second": "PtS2"}, "what": "The band offsets of one monolayer on another. The barrier for an electron is the second sheet's conduction edge less the first's, and for a hole the first's valence edge less the second's. Where a sheet's two faces are of different elements, the one named last faces the other sheet. A polar sheet's free structure may be given either way up. No sheet's stability was tested. Structures are Cartesian, in Å.", "method": "Each free sheet is relaxed in r²SCAN+rVV10 within its structure type, after a rough relaxation in PBEsol. Its band edges against the vacuum are HSE06's, with r²SCAN's shift by spin–orbit coupling. A slightly strained common cell, relaxed in r²SCAN+rVV10, adds the dipole that joining makes. It stands for a twisted or incommensurate stack, on which the spacing and binding depend. The sheets' mixing of states and screening of each other are left out, as are excitons, and an alloy is one ordered cell. All is in VASP, without spin polarisation.", "check_against_measurements": {"summary": "Five measured barriers for electrons, all between dichalcogenides of Mo, W or Pt, were missed by 0.07 eV on average, and the difference between two that share a sheet by 0.13 eV, against 0.29 for predicting no change. Three are differences of excitons' energies that neglect their binding, so are probably too small (Baranowski 2017, Catanzaro 2023, Zhao 2024), one is converted from a valence offset (Li 2021, with Goryca 2019's gaps), and the only one from tunnelling spectra was missed by 0.26 eV (Zhang 2025). No polar sheet, no sheet of Zr, Hf or Pd, and no gap or binding energy was checked.", "properties": {"barrier for electrons": {"bar": "missed, with only five measured junctions and four independent changes, where it asks for six of each (their error in a change was 0.13 eV, against 0.29 for predicting none)", "least_change_taken_as_resolved": "0.3 eV"}}, "failed": {"barrier for holes": "an error in a change of 1.12 eV, against a bar of 0.35 and 1.07 for predicting no change, mostly through three doubtful measurements among nine"}}, "first": {"name": "HfSeS", "formula": "HfSeS", "structure_type": "octahedra, like CdI₂", "edges_against_the_facing_vacuum_eV": {"r2SCAN": {"valence": -6.076, "conduction": -4.917}, "HSE06": {"valence": -6.325, "conduction": -4.769}, "HSE06_with_spin_orbit_shift": {"valence": -6.178, "conduction": -4.767}}, "edges_in_this_cell's_zone": ["Γ", "M"], "gap_eV": 1.411, "least_direct_gap_eV": 2.289, "vacuum_rise_from_far_to_facing_side_eV": -0.069, "before_relaxing": {"symbols": ["S", "Hf", "Se"], "cell": [[3.6465, 0.0, 0.0], [-1.82325, 3.157962, 0.0], [0.0, 0.0, 17.129279]], "positions": [[-0.0, 2.105308, 7.0], [0.0, 0.0, 8.438812], [1.82325, 1.052654, 10.129279]]}, "relaxed": {"symbols": ["S", "Hf", "Se"], "cell": [[3.689182, 0.0, 0.0], [-1.844591, 3.194925, 0.0], [0.0, 0.0, 16.992775]], "positions": [[-0.0, 2.12995, 7.0], [-0.0, 0.0, 8.385896], [1.844591, 1.064975, 9.992775]]}}, "second": {"name": "PtS2", "formula": "PtS2", "structure_type": "octahedra, like CdI₂", "edges_against_the_facing_vacuum_eV": {"r2SCAN": {"valence": -6.638, "conduction": -4.574}, "HSE06": {"valence": -7.033, "conduction": -4.344}, "HSE06_with_spin_orbit_shift": {"valence": -6.944, "conduction": -4.323}}, "edges_in_this_cell's_zone": ["0.49 Å⁻¹ from Γ", "0.46 Å⁻¹ from Γ"], "gap_eV": 2.621, "least_direct_gap_eV": 2.742, "vacuum_rise_from_far_to_facing_side_eV": -0.0, "before_relaxing": {"symbols": ["S", "Pt", "S"], "cell": [[3.4463, 0.0, 0.0], [-1.72315, 2.984583, 0.0], [0.0, 0.0, 16.719636]], "positions": [[-0.0, 1.989722, 7.0], [0.0, 0.0, 8.359818], [1.72315, 0.994861, 9.719636]]}, "relaxed": {"symbols": ["S", "Pt", "S"], "cell": [[3.526141, 0.0, 0.0], [-1.76307, 3.053728, 0.0], [0.0, 0.0, 16.491463]], "positions": [[-0.0, 2.035818, 7.0], [-0.0, 0.0, 8.245732], [1.76307, 1.017909, 9.491463]]}}, "alignment": "type I, with both carriers lowest in HfSeS", "barriers_from_first_into_second_eV": {"electron": 0.454, "hole": 0.756}, "stack": {"principal_strains": [[-0.0026, -0.0026], [0.0026, 0.0026]], "spacing_A": 3.341, "rigid_binding_meV_per_A2": 14.15, "rise_of_second_sheet_by_the_dipole_eV": 0.01, "before_relaxing": {"symbols": ["S", "Hf", "Se", "S", "Hf", "Se", "S", "Hf", "Se", "S", "Hf", "Se", "S", "Hf", "Se", "S", "Hf", "Se", "S", "Hf", "Se", "S", "Hf", "Se", "S", "Hf", "Se", "S", "Hf", "Se", "S", "Hf", "Se", "S", "Hf", "Se", "S", "Pt", "S", "S", "Pt", "S", "S", "Pt", "S", "S", "Pt", "S", "S", "Pt", "S", "S", "Pt", "S", "S", "Pt", "S", "S", "Pt", "S", "S", "Pt", "S", "S", "Pt", "S", "S", "Pt", "S", "S", "Pt", "S", "S", "Pt", "S"], "cell": [[12.746734, 0.0, 0.0], [6.373368, 11.038996, 0.0], [0.0, 0.0, 22.886238]], "positions": [[5.31114, 5.519498, 9.992775], [3.186684, 5.519498, 8.606879], [4.248912, 3.679665, 7.0], [8.497823, 7.359331, 9.992775], [6.373368, 7.359331, 8.606879], [7.435595, 5.519498, 7.0], [11.684507, 9.199164, 9.992775], [9.560051, 9.199164, 8.606879], [10.622279, 7.359331, 7.0], [2.124456, 0.0, 9.992775], [0.0, 0.0, 8.606879], [7.435596, 9.199164, 7.0], [5.311139, 1.839833, 9.992775], [3.186684, 1.839833, 8.606879], [4.248911, -0.0, 7.0], [8.497823, 3.679665, 9.992775], [6.373367, 3.679665, 8.606879], [7.435595, 1.839833, 7.0], [11.684507, 5.519498, 9.992775], [9.560051, 5.519498, 8.606879], [10.622279, 3.679665, 7.0], [14.871191, 7.359331, 9.992775], [12.746735, 7.359331, 8.606879], [13.808962, 5.519498, 7.0], [5.31114, 9.199164, 9.992775], [15.933419, 9.199164, 8.606879], [4.248912, 7.359331, 7.0], [8.497823, 0.0, 9.992775], [6.373367, 0.0, 8.606879], [13.808963, 9.199164, 7.0], [11.684506, 1.839833, 9.992775], [9.560051, 1.839833, 8.606879], [10.622278, -0.0, 7.0], [2.124456, 3.679665, 9.992775], [12.746734, 3.679665, 8.606879], [1.062228, 1.839833, 7.0], [16.488548, 6.680178, 15.886238], [16.978807, 8.661536, 14.640506], [15.017772, 8.095433, 13.394775], [13.056735, 7.529331, 15.886238], [13.546994, 9.510689, 14.640506], [11.585959, 8.944587, 13.394775], [14.037253, 4.132717, 15.886238], [14.527512, 6.114075, 14.640506], [12.566476, 5.547973, 13.394775], [9.624922, 8.378485, 15.886238], [10.115181, 10.359843, 14.640506], [8.154146, 9.79374, 13.394775], [10.60544, 4.981871, 15.886238], [11.095699, 6.963228, 14.640506], [9.134663, 6.397126, 13.394775], [11.585958, 1.585256, 15.886238], [12.076216, 3.566614, 14.640506], [10.115181, 3.000512, 13.394775], [7.173627, 5.831024, 15.886238], [7.663886, 7.812382, 14.640506], [5.70285, 7.24628, 13.394775], [8.154145, 2.43441, 15.886238], [8.644403, 4.415768, 14.640506], [6.683368, 3.849666, 13.394775], [15.508031, 10.076792, 15.886238], [9.624921, 1.019154, 14.640506], [7.663886, 0.453051, 13.394775], [4.722332, 3.283564, 15.886238], [5.212591, 5.264921, 14.640506], [3.251555, 4.698819, 13.394775], [12.076218, 10.925946, 15.886238], [6.193108, 1.868307, 14.640506], [4.232073, 1.302205, 13.394775], [2.271037, 0.736103, 15.886238], [2.761295, 2.717461, 14.640506], [13.546994, 2.151358, 13.394775], [6.193109, 9.227638, 15.886238], [0.31, 0.17, 14.640506], [17.469067, 10.642894, 13.394775]]}, "relaxed": {"symbols": ["S", "Hf", "Se", "S", "Hf", "Se", "S", "Hf", "Se", "S", "Hf", "Se", "S", "Hf", "Se", "S", "Hf", "Se", "S", "Hf", "Se", "S", "Hf", "Se", "S", "Hf", "Se", "S", "Hf", "Se", "S", "Hf", "Se", "S", "Hf", "Se", "S", "Pt", "S", "S", "Pt", "S", "S", "Pt", "S", "S", "Pt", "S", "S", "Pt", "S", "S", "Pt", "S", "S", "Pt", "S", "S", "Pt", "S", "S", "Pt", "S", "S", "Pt", "S", "S", "Pt", "S", "S", "Pt", "S", "S", "Pt", "S"], "cell": [[12.746734, 0.0, 0.0], [6.373368, 11.038996, 0.0], [0.0, 0.0, 22.823503]], "positions": [[5.309026, 5.518529, 10.003295], [3.187011, 5.519892, 8.61043], [4.248417, 3.680279, 7.000211], [8.496719, 7.361751, 9.99943], [6.373832, 7.359357, 8.611008], [7.436117, 5.519474, 7.000237], [11.68596, 9.202056, 9.99017], [9.559951, 9.198911, 8.609761], [10.621399, 7.358871, 7.000205], [2.123837, 0.003135, 10.00143], [0.000125, 0.000126, 8.61095], [7.435219, 9.20031, 7.000076], [5.315085, 1.839459, 9.999938], [3.186115, 1.840148, 8.610668], [4.249219, 0.000952, 7.000188], [8.499182, 3.681464, 10.002904], [6.373084, 3.679694, 8.611125], [7.435859, 1.839336, 7.000176], [11.678968, 5.519466, 9.99704], [9.560109, 5.518703, 8.6101], [10.621737, 3.679473, 7.000091], [14.870294, 7.35421, 9.99474], [12.747001, 7.359278, 8.608926], [13.809132, 5.518673, 7.000174], [18.05909, 9.199619, 10.002776], [15.93389, 9.199596, 8.609929], [16.99592, 7.358681, 7.000298], [8.500373, -0.002306, 9.997145], [6.372878, 0.000279, 8.609237], [13.809371, 9.19964, 7.000169], [11.685237, 1.837726, 10.004709], [9.559998, 1.839587, 8.610903], [10.623644, -2.5e-05, 7.0], [2.123293, 3.679448, 10.002472], [12.746783, 3.679523, 8.610748], [13.80826, 1.839507, 7.000042], [16.489926, 6.68095, 15.823157], [16.980299, 8.662495, 14.579984], [15.019216, 8.099371, 13.345212], [13.056969, 7.530043, 15.822635], [13.546789, 9.511037, 14.581919], [11.584978, 8.942566, 13.349358], [14.037032, 4.132998, 15.821438], [14.528007, 6.114147, 14.581577], [12.572189, 5.547476, 13.343301], [9.624847, 8.378507, 15.822349], [10.114845, 10.360245, 14.580347], [8.15239, 9.789506, 13.338756], [10.604771, 4.980905, 15.822813], [11.096055, 6.96205, 14.581641], [9.136675, 6.393115, 13.341187], [11.586216, 1.584845, 15.821762], [12.075946, 3.565539, 14.578927], [10.115439, 3.001398, 13.335728], [7.174359, 5.830543, 15.822621], [7.663889, 7.81212, 14.580095], [5.702717, 7.246011, 13.337718], [8.153469, 2.433699, 15.823236], [8.644354, 4.415246, 14.579645], [6.68225, 3.849916, 13.33717], [15.508072, 10.0774, 15.821912], [9.62525, 1.019421, 14.579272], [7.659961, 0.456397, 13.343339], [4.720594, 3.284737, 15.823503], [5.212624, 5.265127, 14.579783], [3.254017, 4.700617, 13.338087], [12.075267, 10.926381, 15.821959], [6.192775, 1.870141, 14.580881], [4.229278, 1.300278, 13.340764], [2.270712, 0.735548, 15.821668], [2.760782, 2.717469, 14.578993], [13.547597, 2.150898, 13.335685], [6.193738, 9.226328, 15.822725], [0.309783, 0.169718, 14.578324], [17.467484, 10.645871, 13.337234]]}}, "run_times": ["r²SCAN+rVV10 relaxation of a free sheet in VASP, on 9×9 k-points, 2 runs (3 atoms): 196 to 1,118 s each on 16 vCPUs (AMD EPYC, Intel Xeon).", "r²SCAN and HSE06 bands of a free sheet in VASP, on 12×12 k-points (3 atoms): 145 s on 16 vCPUs (Intel Xeon).", "r²SCAN bands of a free sheet with spin–orbit coupling in VASP, on 24×24 k-points (3 atoms): 318 s on 16 vCPUs (Intel Xeon).", "r²SCAN and HSE06 bands of a free sheet in VASP, on 18×18 k-points (3 atoms): 285 s on 16 vCPUs (AMD EPYC).", "r²SCAN bands of a free sheet with spin–orbit coupling in VASP, on 36×36 k-points (3 atoms): 313 s on 16 vCPUs (AMD EPYC).", "r²SCAN+rVV10 search for the stack's spacing in VASP, on 2×2 k-points (75 atoms): 1,522 s on 60 vCPUs (AMD EPYC).", "r²SCAN+rVV10 relaxation of the stack in VASP, on 2×2 k-points (75 atoms): 1,328 s on 60 vCPUs (Intel Xeon).", "r²SCAN+rVV10 energy and dipole of the stack in VASP, on 2×2 k-points (75 atoms): 1,018 s on 60 vCPUs (Intel Xeon).", "r²SCAN+rVV10 energy and dipole of the stack's lower sheet in VASP, on 2×2 k-points (36 atoms): 1,411 s on 60 vCPUs (Intel Xeon).", "r²SCAN+rVV10 energy and dipole of the stack's upper sheet in VASP, on 2×2 k-points (39 atoms): 512 s on 60 vCPUs (AMD EPYC)."]}